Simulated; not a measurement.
{"formula": "(O2)SnF5", "space_group": "C2", "property": "band gap and magnetic moments under pressure", "method": {"name": "r²SCAN+rVV10, from cells of slightly less and more volume with the shape and atoms relaxed, at 0 K", "program": "dft", "known_error": "In our tests of r²SCAN on nine mostly stiff crystals without moments, the gap's dE/d ln V was on average 1.0 eV from the measured one and its dE/dP 7 meV per GPa, though a soft crystal's error per GPa can be many times that, and those tests say nothing of a magnet's slopes."}, "notes": ["Its molecules, chains or layers are only weakly bound to one another, so the modulus, and any slope per GPa, is rough.", "The slopes leave out spin–orbit coupling, which can change them.", "The remaining notes are on the crystal's structure and ground state.", "Where the moments lie on non-metals, the gap in r²SCAN+rVV10 can be far narrower than a hybrid functional's.", "r²SCAN+rVV10 can choose the wrong magnetic order, or give one to a crystal that really has none."], "caution": "Some of these results are doubtful; see the notes after them.", "values": {"gap_slope_with_pressure_meV_per_GPa": -24.2, "gap_slope_with_log_volume_eV": 0.55, "least_direct_gap_slope_with_log_volume_eV": 0.52, "log_moment_slope_with_log_volume": 0.21, "hydrostatic_bulk_modulus_GPa": 22.7}, "structure": {"cell": {"a": 9.008, "b": 4.094, "c": 6.628, "beta": 117.82}, "sites": [["Sn", "2a", 0, 0, 0], ["O", "2b", 0, 0.5297, 0.5], ["O", "2b", 0, 0.8076, 0.5], ["F", "2a", 0, 0.4984, 0], ["F", "4c", 0.1397, -0.0063, 0.843], ["F", "4c", 0.1917, 0.9956, 0.2969]], "relaxed_in": "r²SCAN+rVV10", "starting_structure": "a calculated one from the Alexandria database"}, "ground_state": {"method": "r²SCAN+rVV10", "program": "dft", "energy_above_hull_meV_per_atom": 0, "band_gap_eV": 1.18, "band_gap_with_spin_orbit_eV": 1.18, "magnetic_order": "ferromagnetic", "kind_of_order_is_decided_in_this_method": false}, "notes_on_the_results": {"notes": ["With 2% less and more volume (steps of 0.02 in ln V), and the shape and atoms relaxed, in the same magnetic order, the pressure changes by +0.48 and −0.43 GPa, which is a bulk modulus of 22.7 GPa. Each 1% of volume changes a by 0.52%, b by 0.10% and c by 0.57%, and the angles too.", "The r²SCAN+rVV10 gap changes by −12 meV when squeezed and by +10 meV when stretched, so dE/d ln V is 0.55 eV and dE/dP is −24.2 meV per GPa.", "The least direct gap changes by −11 meV when squeezed and by +10 meV when stretched, so its dE/d ln V is 0.52 eV and its dE/dP is −23.0 meV per GPa.", "The integral of the spin density's size, which is 0.15 μB per atom, changes by −0.42% when squeezed and by +0.43% when stretched, so d ln m/d ln V is 0.21. The net moment doesn't change.", "A slope of under 1 eV in the volume is within the method's error, so even its sign is unsure.", "The remaining notes are on the crystal's structure and ground state.", "The magnetic order is undecided, since the lowest states are too close to rank with confidence."]}, "run_times": {"this_property": ["r²SCAN+rVV10 relaxation in a fixed cell, 9 runs (8 atoms, 360 k-points, spin-polarised): from 15 s (1 step) to 43 s (6 steps) on 16 vCPUs (AMD EPYC), summing to 4.0 min.", "r²SCAN+rVV10 single point with band energies, 3 runs (8 atoms, 360 k-points, bands at 84 k-points, spin-polarised): 14 to 16 s each on 16 vCPUs (AMD EPYC), summing to 45 s.", "Together these used 76 vCPU-minutes."]}}